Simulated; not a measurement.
{"formula": "Ba2Hf3O8", "space_group": "C2/m", "property": "spin–orbit splittings at the band edges", "method": {"name": "r²SCAN with spin–orbit coupling", "program": "dft", "known_error": "In our tests on 11 semiconductors with no atom heavier than tellurium, r²SCAN's split-off energies were typically 5% under the measured ones (in Carrier and Wei, arXiv:cond-mat/0403409), while its gaps are usually too narrow, and its spin splittings have had only one test against measurement (Sakano et al., arXiv:1205.3005)."}, "notes": ["The bands, and so the gap, were made self-consistent with spin–orbit coupling, with no atom moved.", "The crystal has an inversion, which with time reversal keeps every level twofold, so no band's spins are split.", "Coordinates of k are in the reciprocal axes of the conventional cell.", "The remaining notes are on the crystal's structure and ground state.", "The gap in r²SCAN is typically 20 to 30% too narrow, by our tests."], "values": {"r²SCAN_gap_without_the_coupling_eV": 4.68, "r²SCAN_gap_with_the_coupling_eV": 4.68, "valence_top_at": "near k = (0, 0.39, 0)", "conduction_bottom_at": "Γ", "valence_spin_splitting_meV": 0, "valence_spin_splitting_coefficient_α_eV_Å": 0, "conduction_spin_splitting_meV": 0, "conduction_spin_splitting_coefficient_α_eV_Å": 0}, "structure": {"cell": {"a": 12.556, "b": 6.561, "c": 5.521, "beta": 110.33}, "sites": [["Ba", "4i", 0.2811, 0, 0.8343], ["Hf", "2a", 0, 0, 0], ["Hf", "4h", 0, 0.2616, 0.5], ["O", "4i", 0.0907, 0, 0.402], ["O", "4i", 0.3995, 0, 0.5268], ["O", "8j", 0.0947, 0.2153, 0.8855]], "relaxed_in": "r²SCAN", "starting_structure": "a calculated one from the Alexandria database"}, "ground_state": {"method": "r²SCAN", "program": "dft", "energy_above_hull_meV_per_atom": 104, "magnetic_order": "none"}, "notes_on_the_results": {"notes": ["Without the coupling, neither edge is a threefold level that lies clear of the other bands, so no split-off energy is given."]}, "run_times": {"this_property": ["r²SCAN+SOC single point with band energies (13 atoms, 48 k-points, with a search for the band edges over many further k-points): 17 s on 16 vCPUs (AMD EPYC)."]}}